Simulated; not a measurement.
{"material": "amorphous Ta₅₁Hf₄₉ oxide", "nominal_atomic_percent": {"Hf": 15.05, "O": 69.28, "Ta": 15.67}, "how_its_cells_were_made": "The learned potential PET-MAD-S 1.6 cooled 6 melts of about 102 atoms (starting temperature 4300 to 4500 K) at 95 to 99 K/ps, with its pressure corrected to DFT's, to 45% of their starting temperature, and then to 300 K in a few ps. VASP, in r²SCAN+rVV10 without spin, then relaxed each glass's atoms and volume at 0 K. Springs kept the hot anions from pairing. So fast a quench leaves more disorder than a real glass has, and the composition may really crystallise or unmix.", "cell": "Number 3 of 6. One cell's values scatter about the glass's.", "atoms_in_the_cell": {"Hf": 15, "O": 70, "Ta": 16}, "structure": {"method": "A learned potential's quench, last relaxed in r²SCAN+rVV10 by our DFT code.", "cubic_cell_side_angstrom": 11.019, "positions_angstrom": {"Hf": [[4.55, 4.55, 0.38], [9.14, 6.82, 5.01], [7.01, 9.14, 5.14], [6.73, 9.4, 8.71], [3.49, 5.81, 6.49], [0.04, 5.14, 8.99], [10.52, 2.16, 9.49], [3.69, 5.25, 3.2], [3.41, 8.32, 4.38], [9.55, 9.38, 2.66], [9.56, 3.66, 6.03], [6.61, 1.1, 6.74], [3.18, 2.75, 8.77], [0.81, 8.02, 7.2], [6.09, 10.13, 1.18]], "O": [[7.64, 6.2, 0.78], [4.51, 3.31, 2.58], [3.91, 6.61, 0.19], [0.96, 3.0, 2.72], [0.25, 5.42, 1.81], [0.03, 1.05, 7.81], [5.31, 1.94, 5.48], [2.64, 1.49, 7.06], [3.65, 2.76, 10.92], [2.18, 9.78, 7.87], [10.36, 6.85, 6.65], [4.35, 6.42, 4.79], [4.09, 9.98, 0.34], [8.17, 2.2, 6.05], [7.34, 0.76, 8.62], [8.99, 8.84, 4.54], [3.17, 3.85, 7.02], [3.79, 7.2, 7.99], [4.92, 10.39, 8.82], [2.69, 8.43, 10.13], [1.61, 6.05, 7.97], [7.83, 5.13, 9.0], [6.12, 0.93, 0.22], [7.37, 9.62, 10.62], [0.7, 2.1, 0.15], [6.34, 10.08, 6.79], [1.32, 8.16, 1.14], [9.95, 3.69, 7.97], [0.05, 8.56, 9.12], [3.12, 1.68, 4.18], [0.96, 1.08, 5.07], [6.43, 3.84, 10.88], [2.21, 7.44, 5.81], [7.44, 6.65, 3.79], [8.45, 2.62, 10.08], [10.26, 4.03, 10.48], [2.54, 0.91, 1.87], [0.57, 3.49, 5.94], [5.39, 5.62, 2.08], [2.74, 4.43, 4.71], [1.27, 3.46, 9.04], [3.79, 4.8, 9.48], [5.24, 8.25, 1.61], [8.91, 3.94, 1.65], [8.28, 5.21, 6.21], [3.04, 7.09, 2.72], [0.09, 9.61, 6.28], [5.46, 5.34, 7.02], [7.46, 8.95, 2.32], [2.94, 9.54, 2.72], [5.27, 8.87, 4.41], [9.72, 6.3, 10.42], [5.3, 2.34, 8.5], [0.26, 10.38, 3.06], [8.69, 0.3, 2.51], [10.04, 5.08, 4.34], [2.59, 0.89, 9.59], [10.06, 0.23, 10.1], [10.06, 7.4, 2.68], [8.65, 9.33, 8.27], [7.45, 0.13, 4.96], [9.76, 2.6, 4.09], [6.9, 2.51, 3.32], [2.75, 4.53, 1.46], [1.2, 6.16, 10.44], [2.55, 10.11, 5.1], [9.79, 8.78, 0.65], [5.43, 0.24, 2.77], [6.43, 7.46, 8.71], [7.52, 7.56, 6.29]], "Ta": [[3.24, 8.33, 1.11], [2.11, 2.58, 1.17], [2.91, 6.54, 9.5], [3.25, 10.23, 9.46], [8.27, 1.46, 3.88], [1.92, 0.05, 3.53], [5.03, 1.84, 3.6], [6.73, 7.03, 2.14], [8.43, 4.63, 10.78], [10.87, 7.02, 0.87], [9.63, 9.5, 9.85], [7.02, 6.09, 7.53], [2.21, 2.79, 5.61], [10.4, 4.06, 2.77], [6.61, 2.03, 9.89], [1.16, 0.07, 6.73]]}}, "density": {"method": "The volume that VASP's r²SCAN+rVV10 gave after the learned potential's quench.", "known_error": "It was 4% from the measured density (root mean square) in 45 oxide glasses and dense films.", "g_per_cm3": 8.31}, "thermal_conductivity": {"method": "Calculated by the harmonic theory of Allen and Feldman, in r²SCAN+rVV10 without spin, by our plane-wave PAW DFT code. That relaxed the cell's atoms again at its volume, to 0.003 eV/Å, and found its force constants by perturbation theory, at 500 eV and Γ. They were interpolated to 4×4×4 wavevectors, with the long-ranged forces of the Born charges. A mode's diffusivity sums its couplings to the others by the heat flux, and we gave that sum's delta function a Gaussian's standard deviation of 1.1 meV, which is four spacings of the lower half of the modes. The modes have Bose–Einstein statistics, and the structure is frozen at every temperature. Anharmonicity, the long free paths of sound waves, any electrons' heat and a film's interfaces are left out.", "known_error": "It usually reads low, and it failed its check on films. For about 55 bulk oxide glasses at room temperature, it gave a median 0.8 of the measured value, and 0.65 to 1.1 for eight in ten. About a quarter of those were measured as diffusivities, which we multiplied by our own heat capacities. For 19 oxide and nitride films the median was 0.8 too, but that range was 0.5 to 1.6, and it predicted the changes between one laboratory's films no better than assuming none. In–Zn and In–Ga–Zn oxides read 0.45 to 0.75, and no oxide of Hf or Zr could be checked. Other temperatures are nearly unchecked, and the cold values can be much lower still, as Si₃N₄'s was at 100 K.", "at_300_k_w_per_m_k": 0.728, "along_x_y_and_z_at_300_k_w_per_m_k": [0.692, 0.761, 0.732], "by_temperature_w_per_m_k": {"100 K": 0.366, "150 K": 0.498, "200 K": 0.597, "250 K": 0.672, "300 K": 0.728, "400 K": 0.801, "500 K": 0.844, "600 K": 0.87}}, "dielectric_response": {"method": "Perturbation theory in r²SCAN+rVV10 by our DFT code, on a shifted 2×2×2 mesh, with the ions' part from the harmonic modes at Γ. One soft mode can dominate that part in a cell.", "known_error": "These weren't themselves checked against measurements. In 356 oxide cells both constants were a median 2% above those of a method in VASP, whose static constant erred by about 25% against measured oxides. That one was 1.6 to 1.8 times too high for five of nine films with much La or Zr, and only 0.4 to 0.6 of the four highest measured constants, those of Nb₂O₅, SrTa₂O₆, LaLuO₃ and a bismuth borate.", "electronic_dielectric_constant": 4.27, "static_dielectric_constant": 17.4, "mean_born_charges_e": {"Hf": 5.26, "O": -2.45, "Ta": 5.78}}, "run_times": ["r²SCAN+rVV10 relaxation, perturbation theory with a field and Allen–Feldman sums in our DFT code (101 atoms): 807 s on 16 vCPUs (AMD EPYC)."]}